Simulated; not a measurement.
{"material": "amorphous SiO₂/largely crystalline HfO₂ with an oxide layer of 50% Ba and 50% Rb", "family": "dipole layers between amorphous silica and largely crystalline hafnia", "design": {"dopant": "Ba", "codopant": "Rb", "share": 50}, "added_cations_1e14_per_cm2": {"Ba": 3.63, "Rb": 3.63}, "method": "Learned potentials made this structure. NEP89 quenched the two films, and PET-MAD relaxed them, and then, with every mass set to 25 u, melted the middle of the stack at 5000 K, held it at 3200 K for 4.5 ps, cooled it to 1400 K in 9 ps and then to 100 K, and relaxed it. r²SCAN at 500 eV (PAW, Γ point, dipole correction) then relaxed it for up to 12 steps, towards 0.12 eV/Å. Atoms tagged 0 stayed where the potentials put them, and those tagged 2 moved as one body. The undoped stacks' and crystalline oxides' values were calculated beforehand in the DFT code, with the same PAW files. A threshold shift is the vacuum step of a blank, which is the same stack with a layer of HfO₂, less this stack's.", "check_against_measurements": "This method missed its check: for six elements, differences between mean shifts were 0.32 V off, where 0.25 was allowed and predicting no change gives 0.44. That supports a large change's direction, and not its size. The other quantities are unchecked. No measured shift was compared for Ba. No measured shift was compared for Rb.", "limits": "There is no silicon channel, gate metal or fixed charge, and the layer was put at the interface by hand. The potentials have no explicit long-range electrostatics. PET-MAD's energies favour large dipoles more than r²SCAN's do, so it probably exaggerates differences between layers. The slab's free faces can set its gap. The melt's height is fixed by an assumed volume for each oxide, which the added thickness mostly repeats.", "note": "This is one small glass. Its step scatters from glass to glass by 0.6 to 1.2 V, depending on the layer, so only the mean of many is a prediction. A state's shares are as the DFT code divides it among the atoms, and another division would give other shares.", "zero_of_the_shifts": "The blank only adds HfO₂ to HfO₂, which should shift nothing, yet its vacuum step lies 0.26 ± 0.05 V from that of the stack with no layer, for an unknown cause. So the zero of these shifts is unsure by about that much, and those from the blank were mostly more negative than the measured ones.", "threshold_shift_of_all_cells_V": {"mean": -1.64, "standard_error": 0.106, "cells": 126, "mean_from_the_stack_with_no_layer": -1.378}, "r2SCAN": {"vacuum_step_hafnia_less_silica_eV": 0.206, "slab_gap_eV": 3.538, "highest_filled_state_shares": {"O": 0.91, "Si": 0.0, "Hf": 0.05, "Ba": 0.01, "Rb": 0.03}, "lowest_empty_state_shares": {"O": 0.62, "Si": 0.15, "Hf": 0.02, "Ba": 0.08, "Rb": 0.13}, "threshold_shift_V": -2.102, "largest_force_left_eV_per_angstrom": 0.143, "dopants": {"Ba": {"effective_coordination_number": 5.28, "oxygen_bond_angstrom": 2.67, "share_of_its_oxygens_on_Si": 0.35, "share_of_its_oxygens_on_Hf": 0.65}, "Rb": {"effective_coordination_number": 4.14, "oxygen_bond_angstrom": 2.791, "share_of_its_oxygens_on_Si": 0.44, "share_of_its_oxygens_on_Hf": 0.56}}, "Si_O_Si_bridges": 46, "oxygens_on_one_Si": 4, "O_O_bonds": 0}, "structure_from_the_learned_potentials": {"cell_angstrom": [10.5, 10.5, 30.0], "elements": "O O O O Si Si O Si Si Si Si O O Si O O O O Si O O O Si O O O Si Si O Si Si Si Si O O O O Si O O O Si O Si O O O O Si O O O O O O Si Si O Si O O O O O Si O O O O Si O O Hf O O O O O O O O O O O O O O Hf O Hf O Hf O O Hf O O O O O Hf Hf O Hf O O O O O Hf O Hf Hf Hf O Hf O Hf O Hf O O O O O O Hf Hf Hf O Hf O O O Hf Hf Hf O O O O Hf Hf O O O O Ba Ba Rb O Rb Rb Ba Rb Ba O O", "tags": "11100110101111110100100100100100010101110111101110000011010011101010010111211112112221122211221212112121222222211222121212121112221211212112111211111111111111", "positions_angstrom": [[3.689, 4.072, 13.621], [9.305, 7.179, 11.849], [1.552, 5.915, 11.167], [1.158, 9.436, 7.497], [10.282, 9.322, 8.303], [7.848, 6.58, 12.158], [1.972, 2.156, 13.164], [3.871, 9.848, 6.811], [3.597, 2.658, 12.965], [7.702, 5.45, 6.763], [3.105, 9.62, 9.924], [4.287, 6.437, 11.133], [2.633, 8.122, 10.231], [7.666, 9.072, 14.011], [3.843, 2.384, 11.396], [9.96, 3.299, 12.758], [6.388, 6.367, 6.564], [10.493, 1.047, 11.697], [8.786, 3.986, 9.156], [4.925, 8.612, 6.641], [10.214, 4.711, 9.454], [4.45, 1.598, 9.133], [5.206, 7.167, 7.324], [9.141, 9.31, 13.395], [5.641, 7.363, 8.889], [8.546, 9.056, 5.723], [2.752, 7.011, 11.43], [4.771, 2.083, 7.62], [7.656, 3.997, 6.028], [1.192, 4.739, 10.111], [1.164, 9.407, 5.885], [3.706, 4.853, 8.22], [9.131, 0.048, 6.126], [4.984, 4.875, 9.28], [3.899, 6.18, 7.284], [8.243, 3.532, 10.652], [9.299, 10.493, 7.756], [8.406, 3.581, 12.284], [6.194, 1.281, 11.326], [2.82, 7.46, 12.928], [9.624, 7.906, 7.843], [0.544, 10.16, 11.056], [0.13, 7.22, 14.197], [6.337, 1.32, 12.948], [4.313, 10.173, 10.866], [0.422, 7.996, 5.477], [1.91, 0.131, 10.346], [6.846, 6.286, 10.92], [5.47, 6.238, 10.05], [3.931, 3.467, 7.388], [6.352, 2.299, 7.487], [4.395, 0.877, 6.576], [0.125, 0.099, 5.42], [2.744, 9.601, 5.626], [7.743, 8.829, 15.566], [0.72, 2.442, 12.109], [9.46, 7.758, 6.207], [0.764, 9.025, 12.185], [7.792, 2.586, 6.834], [8.871, 6.288, 5.987], [7.977, 5.074, 12.851], [7.452, 2.532, 13.136], [7.135, 7.662, 13.197], [8.246, 1.367, 5.844], [4.719, 1.242, 10.655], [8.867, 2.793, 8.045], [4.845, 1.682, 13.611], [2.251, 5.004, 8.918], [7.91, 5.144, 8.368], [10.168, 8.08, 12.968], [3.472, 9.816, 8.399], [10.18, 9.461, 9.896], [1.772, 2.687, 19.037], [3.292, 0.832, 18.76], [1.446, 9.576, 24.578], [6.781, 2.093, 17.165], [8.383, 7.495, 18.751], [1.561, 2.618, 17.107], [5.62, 7.273, 18.48], [6.689, 6.078, 24.58], [0.606, 4.482, 18.866], [0.301, 6.103, 20.738], [1.761, 7.826, 22.761], [9.504, 9.581, 24.528], [9.5, 6.085, 24.535], [1.405, 9.595, 16.899], [8.355, 0.984, 18.902], [5.541, 0.828, 24.149], [4.291, 4.336, 22.568], [8.133, 6.082, 23.058], [8.797, 9.576, 20.913], [4.532, 7.87, 20.435], [4.291, 0.828, 22.562], [7.016, 4.33, 22.765], [4.492, 4.257, 20.393], [7.016, 0.83, 22.764], [5.852, 4.406, 18.822], [4.247, 6.088, 24.526], [8.299, 6.06, 20.94], [0.334, 2.659, 20.55], [5.545, 4.33, 24.152], [4.029, 6.927, 17.166], [7.015, 7.83, 22.767], [4.337, 0.73, 20.476], [1.764, 0.828, 22.76], [9.543, 0.83, 22.574], [9.503, 2.58, 24.529], [6.69, 9.58, 24.58], [1.761, 4.332, 22.755], [2.879, 9.578, 23.044], [4.248, 9.581, 24.517], [9.567, 0.964, 20.441], [1.959, 9.669, 18.715], [0.298, 0.828, 24.155], [9.542, 4.332, 22.575], [5.54, 7.829, 24.153], [3.044, 9.566, 20.925], [0.299, 4.329, 24.156], [5.534, 9.615, 20.145], [0.296, 7.827, 24.159], [3.113, 6.093, 20.883], [1.445, 6.075, 24.579], [0.624, 8.109, 19.234], [1.446, 2.582, 24.572], [3.11, 4.362, 18.965], [3.137, 2.574, 20.892], [7.176, 2.687, 18.955], [2.881, 6.08, 23.047], [8.131, 9.58, 23.056], [4.248, 2.581, 24.516], [9.74, 4.353, 20.414], [6.69, 2.58, 24.576], [8.334, 2.663, 20.915], [0.661, 0.584, 19.268], [8.133, 2.58, 23.055], [9.532, 7.748, 20.41], [2.88, 2.581, 23.042], [5.593, 2.313, 20.186], [8.377, 4.402, 18.833], [9.543, 7.827, 22.574], [3.19, 7.895, 18.925], [1.768, 6.119, 19.305], [7.022, 6.01, 19.308], [4.29, 7.828, 22.564], [1.968, 6.421, 17.245], [1.304, 3.303, 10.876], [5.63, 6.1, 20.772], [10.179, 7.792, 16.646], [1.802, 4.596, 15.505], [9.899, 1.126, 16.514], [4.45, 8.238, 15.877], [7.105, 4.364, 15.771], [2.663, 9.726, 14.444], [6.654, 9.672, 17.727], [4.284, 2.45, 16.554], [4.828, 6.462, 13.883], [6.78, 10.404, 13.585], [4.389, 5.339, 16.102]]}, "structure_after_r2SCAN": {"cell_angstrom": [10.5, 10.5, 30.0], "elements": "O O O O Si Si O Si Si Si Si O O Si O O O O Si O O O Si O O O Si Si O Si Si Si Si O O O O Si O O O Si O Si O O O O Si O O O O O O Si Si O Si O O O O O Si O O O O Si O O Hf O O O O O O O O O O O O O O Hf O Hf O Hf O O Hf O O O O O Hf Hf O Hf O O O O O Hf O Hf Hf Hf O Hf O Hf O Hf O O O O O O Hf Hf Hf O Hf O O O Hf Hf Hf O O O O Hf Hf O O O O Ba Ba Rb O Rb Rb Ba Rb Ba O O", "tags": "11100110101111110100100100100100010101110111101110000011010011101010010111211112112221122211221212112121222222211222121212121112221211212112111211111111111111", "positions_angstrom": [[3.752, 4.142, 13.637], [9.213, 7.183, 11.895], [1.555, 5.907, 11.164], [1.158, 9.436, 7.497], [10.282, 9.322, 8.303], [7.759, 6.555, 12.16], [1.974, 2.228, 13.192], [3.871, 9.848, 6.811], [3.608, 2.732, 12.976], [7.702, 5.45, 6.763], [3.1, 9.598, 9.928], [4.294, 6.467, 11.173], [2.629, 8.087, 10.167], [7.465, 9.027, 14.022], [3.8, 2.388, 11.404], [9.96, 3.332, 12.756], [6.388, 6.367, 6.564], [10.506, 1.058, 11.732], [8.786, 3.986, 9.156], [4.925, 8.612, 6.641], [10.215, 4.715, 9.44], [4.45, 1.598, 9.133], [5.206, 7.167, 7.324], [9.048, 9.165, 13.696], [5.641, 7.363, 8.889], [8.546, 9.056, 5.723], [2.745, 7.02, 11.408], [4.771, 2.083, 7.62], [7.656, 3.997, 6.028], [1.189, 4.736, 10.108], [1.164, 9.407, 5.885], [3.706, 4.853, 8.22], [9.131, 0.048, 6.126], [4.96, 4.886, 9.293], [3.899, 6.18, 7.284], [8.254, 3.528, 10.649], [9.299, 10.493, 7.756], [8.4, 3.591, 12.29], [6.17, 1.34, 11.28], [2.732, 7.59, 12.86], [9.624, 7.906, 7.843], [0.499, 10.146, 11.089], [0.094, 7.123, 14.241], [6.321, 1.347, 12.897], [4.313, 10.17, 10.851], [0.422, 7.996, 5.477], [1.895, 0.07, 10.406], [6.85, 6.24, 10.868], [5.448, 6.246, 10.065], [3.931, 3.467, 7.388], [6.352, 2.299, 7.487], [4.395, 0.877, 6.576], [0.125, 0.099, 5.42], [2.744, 9.601, 5.626], [7.169, 8.773, 15.548], [0.724, 2.468, 12.129], [9.46, 7.758, 6.207], [0.568, 9.015, 12.226], [7.792, 2.586, 6.834], [8.871, 6.288, 5.987], [7.93, 5.062, 12.849], [7.468, 2.513, 13.115], [6.996, 7.657, 13.122], [8.246, 1.367, 5.844], [4.681, 1.254, 10.66], [8.867, 2.793, 8.045], [4.864, 1.738, 13.596], [2.251, 5.004, 8.918], [7.91, 5.144, 8.368], [10.061, 8.009, 13.056], [3.472, 9.816, 8.399], [10.163, 9.484, 9.888], [1.038, 2.849, 19.125], [2.492, 0.978, 18.896], [0.64, 9.726, 24.652], [5.645, 1.995, 17.444], [7.655, 7.59, 18.788], [0.949, 2.742, 17.168], [4.873, 7.444, 18.576], [5.883, 6.228, 24.655], [-0.179, 4.617, 18.911], [-0.477, 6.227, 20.794], [0.955, 7.976, 22.835], [8.698, 9.731, 24.602], [8.694, 6.235, 24.61], [0.801, 9.713, 17.006], [7.65, 1.211, 18.906], [4.735, 0.978, 24.223], [3.485, 4.486, 22.642], [7.327, 6.232, 23.133], [8.009, 9.716, 20.936], [3.774, 8.016, 20.536], [3.485, 0.978, 22.637], [6.211, 4.48, 22.839], [3.708, 4.419, 20.499], [6.21, 0.98, 22.839], [5.056, 4.535, 18.935], [3.441, 6.238, 24.6], [7.512, 6.202, 20.997], [-0.446, 2.799, 20.603], [4.739, 4.48, 24.227], [3.309, 7.2, 17.256], [6.209, 7.98, 22.841], [3.578, 0.887, 20.576], [0.958, 0.978, 22.835], [8.737, 0.98, 22.649], [8.697, 2.73, 24.604], [5.884, 9.73, 24.655], [0.956, 4.482, 22.829], [2.073, 9.728, 23.119], [3.442, 9.731, 24.592], [8.782, 1.117, 20.508], [1.197, 9.801, 18.888], [-0.507, 0.978, 24.23], [8.736, 4.482, 22.65], [4.735, 7.979, 24.227], [2.26, 9.72, 20.991], [-0.507, 4.479, 24.23], [4.76, 9.774, 20.215], [-0.51, 7.977, 24.233], [2.331, 6.256, 20.965], [0.639, 6.225, 24.653], [-0.147, 8.233, 19.292], [0.64, 2.732, 24.646], [2.328, 4.53, 19.068], [2.334, 2.727, 20.956], [6.309, 2.798, 19.082], [2.076, 6.23, 23.122], [7.325, 9.73, 23.131], [3.442, 2.731, 24.591], [8.944, 4.479, 20.467], [5.884, 2.73, 24.651], [7.536, 2.795, 20.983], [-0.136, 0.698, 19.339], [7.327, 2.73, 23.129], [8.756, 7.874, 20.475], [2.074, 2.731, 23.117], [4.82, 2.491, 20.417], [7.567, 4.494, 18.89], [8.738, 7.977, 22.649], [2.43, 8.026, 19.027], [1.006, 6.239, 19.382], [6.253, 6.129, 19.366], [3.484, 7.978, 22.639], [1.29, 6.55, 17.291], [1.288, 3.297, 10.864], [4.862, 6.254, 20.849], [9.6, 7.836, 16.684], [1.47, 4.69, 15.579], [9.306, 1.239, 16.623], [3.835, 8.548, 16.023], [5.873, 3.934, 15.692], [1.965, 9.662, 14.479], [6.076, 9.748, 17.864], [3.258, 1.456, 16.414], [4.627, 6.805, 14.137], [6.755, 10.402, 13.457], [3.778, 5.654, 16.173]]}, "run_times": ["melt and quench of 2 cells with the learned potential PET-MAD, 64 runs (158 atoms): 2,030 to 7,822 s each on 4 vCPUs (AMD EPYC, Intel Xeon).", "r²SCAN relaxation, 126 runs (158 atoms): 132 to 1,208 s each on 16 vCPUs (AMD EPYC, Intel Xeon).", "HSE06 single point, 4 runs (158 atoms): 403 to 913 s each on 16 vCPUs (AMD EPYC, Intel Xeon)."]}